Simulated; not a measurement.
{"formula": "Zn2TeS", "space_group": "Cm", "property": "point defect", "of": {"defect": "interstitial Te"}, "method": {"name": "r²SCAN supercell at one k-point, searched from several starting structures in PBEsol, corrected for its size, and set against HSE06's band edges", "program": "VASP 6.6.1, with our DFT code for the band edges and the permittivity, and pydefect 0.10.1 for the correction"}, "notes": ["Charges from +2 to −2 were calculated, in a supercell of 48 atoms whose images lie 10.7 Å apart. There, at one mean-value k-point, away from Γ, VASP relaxed 24 defect structures with PBEsol, and then, with r²SCAN, the best at each charge that the defect held. A relaxation stops, often at its first step in the second functional, once it is predicted to gain under 4 meV more in the first or 8 meV in the second, and that gain is counted. One that runs out of steps may have up to 50 meV left. The size correction (after Kumagai and Oba) uses a static permittivity of 9.8 to 10.2 by axis.", "The remaining notes are on the crystal's structure and ground state.", "The gap in r²SCAN is typically 20 to 30% too narrow, by our tests."], "caution": "Some of these results are doubtful; see the notes after them.", "values": {"host_band_gap_eV": 2.1, "stable_charges": [2, 0], "transition_levels": [{"charges": "+2/0", "above_valence_band_eV": 0.28, "below_conduction_band_eV": 1.82}], "formation_energy_with_fermi_level_at_valence_band_top_eV": {"+2": 2.31, "+1": 3.22, "0": 2.88, "-1": 5.07, "-2": 7.38}, "formation_energy_with_fermi_level_in_mid_gap_eV": 2.88, "growth_for_these_energies": {"favours_the_defect": "most", "chemical_potentials_from_elements_at_0_K_eV": {"Te": 0.0}, "in_equilibrium_with": ["the phases into which the crystal would decompose, in its place", "elemental Te"]}, "opposite_growth": {"chemical_potentials_from_elements_at_0_K_eV": {"Te": -1.14}, "in_equilibrium_with": ["the phases into which the crystal would decompose, in its place", "elemental Zn", "solid ZnTe from the Materials Project"], "adds_to_formation_energy_eV": 1.14}}, "structure": {"cell": {"a": 13.464, "b": 4.078, "c": 7.037, "beta": 100.39}, "sites": [["Zn", "2a", 0, 0, 0], ["Zn", "2a", 0.2278, 0, 0.748], ["Zn", "2a", 0.4718, 0, 0.4433], ["Zn", "2a", 0.7437, 0, 0.2031], ["Te", "2a", 0.4256, 0, 0.7915], ["Te", "2a", 0.6692, 0, 0.5256], ["S", "2a", 0.1784, 0, 0.0482], ["S", "2a", 0.921, 0, 0.275]], "relaxed_in": "r²SCAN", "starting_structure": "a calculated one from the Alexandria database"}, "ground_state": {"method": "r²SCAN", "program": "our DFT code", "energy_above_hull_meV_per_atom": 50, "magnetic_order": "none"}, "notes_on_the_results": {"notes": ["Aligned by the mean electrostatic potential, HSE06's valence-band top lies 0.29 eV below r²SCAN's, and its conduction-band bottom 0.19 eV above r²SCAN's, whose gap is 1.61 eV with the supercell's settings. These values leave out spin–orbit coupling, which narrows the ground state's gap by 0.10 eV. Unless it is said below, a deep level stays put while those edges move, so its depth changes by that edge's shift.", "The level (+2/0) takes more than one electron at once (negative U), and there the charge +1 lies 0.62 eV higher. No negative state was found to be stable in the gap (though the crossing (0/−1) lies only 0.09 eV inside the conduction band).", "At a charge of 0, it has 1 S at 2.37 Å and 3 Zn at 2.63 to 2.67 Å, and one S atom has moved 1.7 Å away from it. At a charge of +2, it has 1 Zn at 2.54 Å and 2 Te at 2.77 Å, and one Zn atom has moved 1.1 Å away from it.", "At a charge of −2 it or the atoms near it can rearrange, but the best such structure that was found misses being stable by 0.29 eV where it comes nearest: it has 4 Zn at 2.54 to 2.84 Å, and one Te atom has moved 1.6 Å away from it.", "These energies put the crystal 50 meV per atom above its competing phases of other formulas, so it is taken as level with them, which narrows the chemical potentials' range or fixes them.", "At a charge of −2 at least one starting structure didn't settle, or rearranged the whole cell, and is left out. That near the valence-band top, and at so high a charge, (+2/0) may not lie in the gap at all, given the error of the correction for the cell's size.", "These further numbers aren't settled. At a charge of −1 the search for a trapped hole found one that is bound by 1.67 eV, but only 23% of it lies on its leading atom.", "No growth is in equilibrium with so unstable a crystal. Its own atoms' chemical potentials are on average 0.05 eV higher than those that are used, and one element's may be many times that, which would shift the formation energies, but not the levels.", "The level (+2/0) lies inside r²SCAN's own valence band, and would leave the gap if it moved with that edge to HSE06's. Only its likeliest places were calculated, so a lower one may have been missed. Only the nearest neighbours are listed, so longer bonds may be left out."], "on_the_method": {"known_error": "This sort of defect wasn't checked systematically, but donors' levels deeper than 0.1 eV were 0.4 eV from measured ones on average, and anion vacancies' 0.6 eV; formation energies were 0.5 eV off for Schottky and Frenkel pairs, nearly all in halides, and a like calculation of neutral oxygen vacancies was 0.8 eV off."}}, "run_times": {"this_property": ["Our DFT code, r²SCAN single point (8 atoms, 60 k-points): 5 s on 4 vCPUs (Intel Xeon 6975P-C).", "Our DFT code, HSE06 single point with band energies (8 atoms, 64 k-points, bands at 1 k-point): 79 s on 16 vCPUs (AMD EPYC).", "Our DFT code, r²SCAN single point with band energies (8 atoms, 96 k-points, bands at 4 k-points): 18 s on 4 vCPUs (Intel Xeon Platinum 8488C).", "Our DFT code, r²SCAN DFPT Γ-point phonons, permittivity and Born charges with their ground state (8 atoms, 80 k-points, 640-point k-mesh for the density and further k-points of its own for the field's response): 95 s on 16 vCPUs (AMD EPYC).", "pydefect, finite-size charge corrections, 28 runs: 2 to 4 s each on 4 vCPUs (AMD EPYC), summing to 62 s.", "Its runs, timed or not, include those on the perfect crystal, and any on an element, but not those behind its hull of competing phases."]}}